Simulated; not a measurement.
{"formula": "Ca3Ti2O7", "space_group": "Cmc2_1", "property": "point defect", "of": {"defect": "La on Ca's site", "site": ["Ca", "4a", 0, 0.2462, 0]}, "method": {"name": "HSE06 supercell at one k-point, with the atoms held where r²SCAN left them after a search in PBEsol, and corrected for its size", "program": "VASP 6.6.1, with our DFT code for the band gap and the permittivities, and pydefect 0.10.1 for the correction", "known_error": "Twenty donors' levels were 0.13 eV from measured ones on average, but the eight deeper than 0.1 eV were 0.3 off and the worst 1.2."}, "notes": ["Charges from +1 to −1 were calculated, in a supercell of 96 atoms whose images lie 10.9 Å apart. There, at one mean-value k-point, away from Γ, VASP relaxed nine defect structures with PBEsol, and then, with r²SCAN, the best at each charge that the defect held. A relaxation stops, often at its first step in the second functional, once it is predicted to gain under 4 meV more in the first or 8 meV in the second, and that gain is counted. One that runs out of steps may have up to 50 meV left. The size correction (after Kumagai and Oba) uses a static permittivity of 25 to 100 by axis. Of two sites it is on the one that is lowest at a charge of +1, by 0.33 eV in PBEsol. Its other charges were started only there, and on another site its levels may differ.", "Only the nearest neighbours are listed, so longer bonds may be left out.", "A shallow level's depth isn't the hybrid's own, since the model takes its mass and permittivity from the study in r²SCAN. In such a compound of Ti, HSE06's gap may be too wide as well as too narrow, and the levels' depths err with it.", "The remaining notes are on the crystal's structure and ground state.", "The gap in r²SCAN is typically 20 to 30% too narrow, by our tests."], "caution": "Some of these results are doubtful; see the notes after them.", "values": {"host_band_gap_eV": 4.06, "stable_charges": [1, 0], "further_charges_may_be_stable": true, "transition_levels": [{"charges": "+1/0", "above_valence_band_eV": 4.06, "below_conduction_band_eV": 0.0, "kind": "shallow donor"}]}, "structure": {"cell": {"a": 19.385, "b": 5.406, "c": 5.451}, "sites": [["Ca", "4a", 0, 0.2462, 0], ["Ca", "8b", 0.1876, 0.2415, 0.0761], ["Ti", "8b", 0.0996, 0.2499, 0.5438], ["O", "4a", 0, 0.3215, 0.5516], ["O", "8b", 0.0843, 0.0388, 0.2446], ["O", "8b", 0.1121, 0.4601, 0.824], ["O", "8b", 0.1976, 0.1861, 0.5164]], "relaxed_in": "r²SCAN", "starting_structure": "a calculated one from the Materials Project"}, "ground_state": {"method": "r²SCAN", "program": "our DFT code", "energy_above_hull_meV_per_atom": 11, "magnetic_order": "none"}, "notes_on_the_results": {"notes": ["VASP then ran HSE06 on two of the defect's structures and on the perfect cell, with the atoms held. Those are the states that were stable in r²SCAN or might become so, and the hybrid hasn't tested any other charge. The valence-band top is the perfect cell's highest level, moved by r²SCAN's step from its k-point to the true top, and the gap of 4.1 eV is HSE06's by our DFT code.", "As the Fermi level rises through the gap, the defect's charge goes from +1 to 0. (+1/0) is shallow: no deeper state of its electron was found, and a hydrogen-like model with a calculated band mass of 0.93 free-electron masses binds it by under 0.01 eV. No negative state was found to be stable in the gap (but no starting structure put a second electron into the first one's distortion).", "Counting from the valence-band top, the study from r²SCAN's energies, in the same gap, has (+1/0) at 4.01 eV. That study's energy at a charge of 0 isn't plain r²SCAN's, whose self-interaction tends to spread a carrier. The trapped electron's energy is taken from its orbital, as calculated in the same structure without that carrier. Not all of that study's levels are settled.", "At a charge of +1, it has 9 O at 2.40 to 2.87 Å, where Ca had 9 O at 2.35 to 3.03 Å.", "Where La has a partly filled d or f shell, its levels are less sure, since its structures and spins are r²SCAN's, and a hybrid too can misplace such a shell. At a charge of −1 the extra electrons spread widely from each of the search's usual starting structures that settled in PBEsol, whose conduction band lies too low. So four distorted starting structures were relaxed again at a k-point where that band lies 0.19 eV higher. None gave a settled structure with those electrons localised in the gap. A DX centre isn't ruled out."]}, "run_times": {"this_property": ["Our DFT code, r²SCAN single point (24 atoms, 36 k-points): 16 s on 4 vCPUs (AMD EPYC).", "Our DFT code, HSE06 single point with band energies (24 atoms, 36 k-points, bands at 3 k-points): 1.9 min on 16 vCPUs (AMD EPYC).", "Our DFT code, r²SCAN single point with band energies (24 atoms, 72 k-points, bands at 4 k-points): 28 s on 4 vCPUs (AMD EPYC).", "Our DFT code, r²SCAN DFPT Γ-point phonons, permittivity and Born charges with their ground state (24 atoms, 75 k-points, further k-points of its own for the field's response): 2.0 min on 16 vCPUs (AMD EPYC).", "pydefect, finite-size charge corrections, 14 runs: 2 to 5 s each on 4 vCPUs, summing to 40 s.", "Its runs, timed or not, include those on the perfect crystal, and the semilocal search for the defect's structures."]}}